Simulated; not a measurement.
{"formula": "CoRu4Ir", "space_group": "Amm2", "property": "orbital make-up of the electronic states", "method": {"name": "r²SCAN, with Löwdin's projections of the states", "program": "our DFT code", "known_error": "In our tests on 61 crystals, our DFT code and VASP agreed within 0.05 eV on a centre and 1 point on a share nine times in ten, but another choice of orbitals often changes a share by 10 to 60% of itself, and typically moves a centre by 0.1 eV, or by 0.3 for an early metal's d and 0.7 for a metal's p."}, "notes": ["Our DFT code projects the states on free atoms' orbitals, made orthogonal by Löwdin's method, and our own script averages over energy, so counts and shares are approximate.", "A shell's centre is the mean energy of the middle 80% of its filled states, over all its element's atoms, and its marks are the means around their 10% and 90% points. Its count includes its share of the bonds, so a formally empty shell has one too.", "Energies are from the Fermi level, and states are counted down to −12 eV. A shell may have gaps between its marks, so its centre is a mean and needn't be a level. Weight in a distant band can pull a mark far out, and the centre too.", "Densities of states are of both spins, and are converged to about 5%, except beside narrow peaks and in dips. Those at the Fermi level are averaged over about 0.1 eV, so beside a steep edge they take in its tail.", "The rest of the states lies in shells that aren't named, such as most elements' outer s, or in no orbital, as between the atoms. Most metals' empty p shells aren't projected on, so their neighbours' counts and shares take in part of that weight.", "These states are calculated without spin–orbit coupling, which would split Ir 5d.", "The remaining notes are on the crystal's structure and ground state.", "r²SCAN puts the magnetic metals Cr, Fe and Co too low in energy beside many of their compounds, so one that has been made can seem unstable, most of all where that element is among its competing phases.", "r²SCAN can give a metal moments that are too large, or that the real one lacks, and can choose the wrong order."], "values": {"filled_shells": {"Co 3d": {"electrons_per_atom": 7.7, "centre_eV": -2.57, "lower_mark_eV": -4.7, "upper_mark_eV": -0.6}, "Ru 4d": {"electrons_per_atom": 7.2, "centre_eV": -3.33, "lower_mark_eV": -6.0, "upper_mark_eV": -0.9}, "Ir 5d": {"electrons_per_atom": 7.8, "centre_eV": -4.03, "lower_mark_eV": -6.4, "upper_mark_eV": -1.1}}, "states_at_the_fermi_level_per_eV_per_atom": 0.85, "mean_states_per_eV_per_atom_in_ranges_from_the_fermi_level": {"−1.5 to 0 eV": 0.99, "−0.3 to 0 eV": 0.88, "0 to 0.3 eV": 0.81, "0 to 1.5 eV": 1.26}, "shares_at_the_fermi_level_percent": {"Ru 4d": 62, "Co 3d": 20, "Ir 5d": 12, "the rest": 6}, "states_at_the_fermi_level_per_eV_per_atom_of_its_element": {"Co 3d": 0.99, "Ru 4d": 0.78, "Ir 5d": 0.62}}, "structure": {"cell": {"a": 4.233, "b": 2.699, "c": 13.893}, "sites": [["Co", "2a", 0, 0, 0], ["Ru", "2a", 0, 0, 0.3354], ["Ru", "2a", 0, 0, 0.6641], ["Ru", "2b", 0.5, 0, 0.1074], ["Ru", "2b", 0.5, 0, 0.4485], ["Ir", "2b", 0.5, 0, 0.7786]], "relaxed_in": "r²SCAN", "starting_structure": "a calculated one from the Alexandria database"}, "ground_state": {"method": "r²SCAN", "program": "our DFT code", "energy_above_hull_meV_per_atom": 87, "magnetic_order": "antiferromagnetic"}, "notes_on_the_results": {"notes": ["Within 1.5 eV of the Fermi level the density of states, per eV and atom and averaged over about 0.1 eV, is highest (1.68) at +1.40 eV. Within 1.5 eV of the Fermi level it is lowest (0.80) at +0.20 eV."]}, "run_times": {"this_property": ["Our DFT code, r²SCAN single point with density of states (12 atoms, 13×13×13 k-mesh, 25×25×25 k-mesh for the density of states, spin-polarised): 6.3 min on 16 vCPUs (AMD EPYC)."]}}